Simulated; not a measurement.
{"formula": "MgFe2O4", "space_group": "Imma", "property": "each d shell's own U and V, and the gap and moments with them", "method": {"name": "linear response for U and V, starting from the crystal as relaxed in r²SCAN+U (U = 2.5 eV on Fe)", "program": "dft", "settings": {"element": "Fe"}, "run_in": "PBEsol+U+V", "as_run": ["The DFT code calculated U and V by linear response in PBEsol, in the ground state's magnetic order and with no atom moved, and repeated that until they were self-consistent."], "by_quantity": ["band gap, spin moment of Fe: PBEsol with its own U and V"], "in_general": "U, the repulsion within a d shell, and V, that with the ligands' p shells, come from their occupations' response to shifted levels, self-consistently in PBEsol, on the ground state's structure and magnetic order. A U belongs to its functional and orbitals, here the 2+ ions'. Gaps missed measured ones by 0.7 eV on average. A 3d oxide's valence top can be falsely O p, as in LiCoO₂. The DFT code calculates the states, their responses and each U and V. Our own scripts take means, gaps and orbitals' shares from its outputs, and the middle of any V that it gives only as a range.", "caveats": ["U and V are calculated, but the orbitals on which they act were chosen here partly for giving gaps nearer to some measured ones, perhaps including this crystal's.", "The real crystal is a cubic spinel that is mostly inverse, with Mg and Fe mixed on the octahedral sites. This is an ordered model of the wholly inverse one, in Imma, whose a and b axes lie at 45° to the cube's."]}, "notes": ["The DFT code calculated U and V by linear response in PBEsol, in the ground state's magnetic order and with no atom moved, and repeated that until they were self-consistent."], "values": {"mean_U_by_linear_response_in_eV": 6.07, "mean_V_to_the_ligands_by_linear_response_in_eV": 1.15, "band_gap_by_PBEsol+U+V_in_eV": 2.4, "largest_moment_of_an_atom_by_PBEsol+U+V_in_μB": 3.88, "d_share_of_the_valence-band_top_by_PBEsol+U+V_in_%": 14}, "structure": {"cell": {"a": 5.928, "b": 5.93, "c": 8.367}, "sites": [["Mg", "4a", 0, 0, 0], ["Fe", "4c", 0.25, 0.25, 0.25], ["Fe", "4e", 0, 0.25, 0.6194], ["O", "8h", 0, 0.0133, 0.2483], ["O", "8i", 0.2406, 0.25, 0.0117]], "relaxed_in": "r²SCAN+U (U = 2.5 eV on Fe)", "starting_structure": "a guess, made by putting its elements into the structure of NiFe2O4 from the Materials Project"}, "notes_on_the_results": {"notes": ["U: Fe1 5.98 and Fe2 6.17 eV. V: Fe–O 1.46 eV at 1.89 Å and 0.95 eV at 2.04 Å, with 1.07 to 1.33 eV at lengths between.", "Raising the d levels of one Fe atom drives electrons out of its shell at 0.209 per eV with the potential held, and at 0.0967 once the other electrons have responded, on average over the Fe atoms. U is roughly the difference of those two rates' reciprocals.", "Occupations of the natural d orbitals, out of 1: Fe1, 5.78 electrons, majority 1.00 × 5 and minority 0.29, 0.27, 0.09 × 2, 0.07; Fe2, 5.85 electrons, majority 0.99 × 5 and minority 0.21 × 3, 0.12 × 2.", "Band gap: U and V give 2.40 eV, the same U alone gives 2.18 eV, and plain PBEsol gives none.", "Moments within atomic spheres, with U and V, with the same U alone and with neither, in turn: Fe1 3.88, 3.94 and 3.47; Fe2 3.69, 3.79 and 3.32 μB.", "Within 0.3 eV of the k-mesh's band edges, the valence band is 84% O p and 14% Fe d, and the conduction band 92% Fe d and 3% O p. Here d is counted on the 2+ ions' orbitals. So large a U sinks the filled d levels too far: the top came out mostly O p even in oxides whose real top is a 3d shell's, such as LiCoO₂, so this can't show whether the real top is d or p."]}, "run_times": {"this_calculation": ["PBEsol+U+V self-consistent Hubbard parameters by DFPT with ground states and bands (14 atoms, 2×2×2 k-mesh, 4-point q-mesh, spin-polarised): 4.7 min on 16 vCPUs (Intel Xeon)."]}}